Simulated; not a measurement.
{"formula": "CuMgZnF6", "space_group": "P4_2nm", "property": "Bader charges", "method": {"name": "r²SCAN+U (U = 3 eV on Cu), with Bader's analysis of the density", "program": "our DFT code", "known_error": "In our tests on over 100 crystals, our DFT code's and VASP's mean charges of an element differed by 0.01 e in the median, and by about 0.3 e at most, in perchlorates, where our DFT code's match a calculation with all the electrons."}, "notes": ["A Bader charge is not an oxidation state: in a salt it's usually smaller, and in an alloy it also counts how the atoms share the space.", "Our own script averages the atoms' charges, and gives any maximum of the density on a bond between two like atoms of a non-metal or metalloid to those atoms.", "The remaining notes are on the crystal's structure and ground state.", "In our tests on five chlorides and bromides, the gap in r²SCAN with a U was up to 1.5 eV too narrow. We have tested no fluoride, whose gap may be several eV too narrow.", "r²SCAN+U can choose the wrong magnetic order, or give one to a crystal that really has none."], "structure": {"cell": {"a": 4.606, "c": 9.474}, "sites": [["Cu", "2a", 0, 0, 0], ["Mg", "2a", 0, 0, 0.3332], ["Zn", "2a", 0, 0, 0.6688], ["F", "4c", 0.1976, 0.1976, 0.1723], ["F", "4c", 0.2036, 0.2036, 0.4973], ["F", "4c", 0.2021, 0.2021, 0.8323]], "relaxed_in": "r²SCAN+U (U = 3 eV on Cu)", "starting_structure": "a calculated one from the Alexandria database"}, "values": {"mean_charges_e": {"Cu": 1.48, "Mg": 1.8, "Zn": 1.53, "F": -0.8}, "mean_basin_volumes_Å3": {"Cu": 8.8, "Mg": 4.5, "Zn": 8.6, "F": 13.1}}, "ground_state": {"method": "r²SCAN+U", "program": "our DFT code", "energy_above_hull_meV_per_atom": 15, "magnetic_order": "antiferromagnetic"}, "run_times": {"this_property": ["Our DFT code, r²SCAN+U single point with Bader charges (36 atoms, 96 k-points, spin-polarised): 81 s on 16 vCPUs (AMD EPYC)."]}}